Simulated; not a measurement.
{"formula": "Na2CdMnBr6", "space_group": "R3", "property": "relaxed structure and formation energy", "method": {"name": "r²SCAN+U+rVV10 (U = 1.7 eV on Mn)", "program": "dft", "known_error": "On oxides and halides with a U in our tests, it missed measured formation enthalpies by 0.03 eV per atom and volumes by 2% on average. Its competing phases and elements may have used any of our builds. Put on one zero, their energies agreed within 0.13 meV per atom in nine of ten, but about one magnetic run in fifty ended in another state."}, "notes": ["A learned potential took the relaxation's first steps, and DFT finished it. No distortion of lower symmetry was looked for, except any that an order of spins or orbitals brings, so the crystal may be unstable against one.", "The hull is built from a list of measured and predicted phases of these elements, in the same method. Most of those were relaxed by a learned potential and then loosely by DFT, which in a few left the potential's cell as it was.", "The energies of the metals with a U, and of O₂, F₂ and Cl₂, each have a shift that is fitted to measured formation enthalpies.", "A label such as Na1 counts that element's sites, in the structure's order.", "The formation energy is relative to bcc Na, hcp Cd, Mn's fitted energy and solid Br₂.", "Our list of phases has no other structure of this formula, so none was compared.", "Its gap is called direct or indirect in the zone of the magnetic cell, which is twice as large as the crystal's primitive cell and folds its bands.", "In our tests on five chlorides and bromides, the gap in r²SCAN with a U was up to 1.5 eV too narrow.", "r²SCAN+U+rVV10 can choose the wrong magnetic order, or give one to a crystal that really has none."], "structure": {"cell": {"a": 7.105, "c": 18.82}, "sites": [["Na", "3a", 0, 0, 0], ["Na", "3a", 0, 0, 0.4979], ["Cd", "3a", 0, 0, 0.198], ["Mn", "3a", 0, 0, 0.6967], ["Br", "9b", 0.0397, 0.3368, 0.7713], ["Br", "9b", 0.0442, 0.695, 0.2734]], "relaxed_in": "r²SCAN+U+rVV10 (U = 1.7 eV on Mn)", "before_relaxation": {"source": "a calculated one from the Alexandria database", "space_group": "R3", "cell": {"a": 7.239, "c": 19.046}, "sites": [["Na", "3a", 0, 0, 0], ["Na", "3a", 0, 0, 0.4974], ["Cd", "3a", 0, 0, 0.2018], ["Mn", "3a", 0, 0, 0.7001], ["Br", "9b", 0.0458, 0.3341, 0.7733], ["Br", "9b", 0.0525, 0.7, 0.2765]]}}, "values": {"formation_energy_eV_per_atom": -1.371, "energy_above_hull_meV_per_atom": 41, "band_gap_eV": 2.91, "gap_is_direct": true, "least_direct_gap_eV": 2.91, "density_g_per_cm3": 4.19, "volume_Å3_per_atom": 27.42, "magnetic_order": "antiferromagnetic", "kind_of_order_is_decided_in_this_method": true, "net_moment_μB_per_formula_unit": 0.0, "dimensions_of_bonding": 3, "is_polar": true, "nearest_neighbours_Å": {"Mn–Br": 2.67, "Cd–Br": 2.74, "Na–Br": 2.86}, "neighbours": {"Na1": "6 Br (3 at 2.86 and 3 at 2.97 Å) [NaBr₆ octahedron, angles 81 to 105°]", "Na2": "6 Br (3 at 2.87 and 3 at 2.98 Å) [NaBr₆ octahedron, angles 78 to 106°]", "Cd": "6 Br (3 at 2.74 and 3 at 2.84 Å) [CdBr₆ octahedron, angles 86 to 96°]", "Mn": "6 Br (3 at 2.67 and 3 at 2.75 Å) [MnBr₆ octahedron, angles 86 to 95°]", "Br1": "1 Mn at 2.67 Å, 1 Cd at 2.84 Å and 2 Na at 2.87 and 2.97 Å", "Br2": "1 Cd at 2.74 Å, 1 Mn at 2.75 Å and 2 Na at 2.86 and 2.98 Å"}, "shortest_distances_of_other_pairs_Å": {"Na–Cd": 3.73, "Na–Mn": 3.74}, "lowest_mixture_of_other_formulas": [{"formula": "NaBr", "space_group": "Fm-3m", "share_of_atoms": 0.4, "formation_energy_eV_per_atom": -1.8, "structure_is_from": "the Materials Project"}, {"formula": "CdBr2", "space_group": "P6_3mc", "share_of_atoms": 0.3, "formation_energy_eV_per_atom": -1.048, "structure_is_from": "the Materials Project"}, {"formula": "MnBr2", "space_group": "P-3m1", "share_of_atoms": 0.3, "formation_energy_eV_per_atom": -1.259, "structure_is_from": "the Materials Project"}], "energy_above_that_mixture_meV_per_atom": 41}, "notes_on_the_results": {"notes": ["Through its 6 Br, Na1 shares a face with 1 Cd, edges with 3 Mn, and corners with 6 Na (Na–Br–Na 123 to 125°) and 3 Cd. Through its 6 Br, Na2 shares a face with 1 Mn, edges with 3 Cd, and corners with 6 Na (Na–Br–Na 123 to 125°) and 3 Mn. Through its 6 Br, Cd shares a face with 1 Na, edges with 3 Na, and corners with 3 Na and 6 Mn. Through its 6 Br, Mn shares a face with 1 Na, edges with 3 Na, and corners with 3 Na and 6 Cd.", "Occupations of the d shells' natural orbitals, out of 1 for each spin, with U = 1.7 eV on Mn: Mn, majority 1.00 × 3, 0.99 × 2 and minority 0.09 × 2, 0.02 × 3."]}, "run_times": {"relaxation_and_ground_state": ["The learned potential PET-OMat, first guess at the structure, which DFT may not use (10 atoms): 10 s on 4 vCPUs (AMD EPYC).", "r²SCAN+U+rVV10 single point, 3 runs (10 atoms, spin-polarised): from 20 s (50 k-points) to 29 s (4×4×4 k-mesh, light settings) on 4 vCPUs (Intel Xeon), summing to 73 s.", "r²SCAN+U+rVV10 single point, 6 runs (spin-polarised): from 6 s (10 atoms, 200 k-points) to 37 s (20 atoms, 100 k-points) on 16 vCPUs, summing to 1.8 min.", "r²SCAN+U+rVV10 relaxation (10 atoms, 50 k-points, spin-polarised, 5 steps): 15 s on 16 vCPUs (Intel Xeon).", "r²SCAN+U+rVV10 single point with band energies, 2 runs (20 atoms, 100 k-points, spin-polarised): 50 s (bands at 14 k-points) and 1.8 min (bands at 72 k-points) on 16 vCPUs (Intel Xeon).", "Together these used 80 vCPU-minutes."]}}